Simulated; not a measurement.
{"material": "amorphous Si₀.₇Y₀.₃O₁.₁₃N₀.₄₈ on GaN", "family": "amorphous insulators on GaN and silicon carbide", "design": {"channel": "GaN", "host": "Si", "guest": "Y", "share": 0.3, "nitrogen": 0.3}, "what": "one cell of amorphous Si₀.₇Y₀.₃O₁.₁₃N₀.₄₈", "formula": "Y13N21O50Si31", "method": "Quenched from the melt with the learned potential PET-MAD, which also gave the vibrations, and relaxed with its cell in r²SCAN (our DFT code). The gap with vibrations is from one snapshot, so its difference from the gap at rest is noisy. A gap is at Γ. It passes over one filled level for every 20 anions, and up to as many empty ones that are spread over fewer than ten atoms. The optical permittivity is from r²SCAN in VASP.", "check_against_measurements": {"summary": "Barriers for holes were compared with 18 photoemission values from three groups, mostly of simple oxides on GaN. A change of insulator within one group's values was 0.63 eV off, against 1.03 eV for predicting no change, but among the metal oxides alone it was hardly better than predicting no change. Barriers for electrons failed the same check (1.6 eV off, no better than no change), and oxynitrides, the interface's own dipole and the other properties are unchecked.", "properties": {"barrier for holes": {"bar": "missed, with an error in a change of 0.63 eV, where 0.5 was allowed and predicting no change gives 1.03", "least_change_taken_as_resolved": "0.65 eV"}}, "failed": {"barrier for electrons": "an error in a change of 1.63 eV, against a bar of 0.50 and 1.60 for predicting no change"}}, "known_limit": "Against 12 measured cases on GaN and SiC, ten of this method's conduction edges were within about 0.8 eV, as often high as low. MgO's was about 3 eV too low, and that of an oxide of Al and Ti 1.5 eV too high. So a change in the barrier for electrons between insulators was no better than predicting none.", "caveats": ["By our own rule, a cell is partly crystallised if its cations' strongest Bragg peak is over half a perfect crystal's. Glassy ones have 0.15 to 0.4 of it, and some lie between.", "The hybrid's gaps of these glasses can miss those of real films by about 2 eV either way. Silica's is 9.9 eV against a measured 8.9 (Afanas'ev and Stesmans, 2000), and MgO's barriers on GaN are 2.3 eV for holes and 0.1 for electrons, against a measured 1.2 and 2.8 (Supardan and colleagues, 2019)."], "quench_ps": 13.8, "partly_crystallised": false, "density_g_cm3": 3.353, "optical_permittivity_zz": 3.127, "gap_ev": {"r2scan": 4.436, "hse06": 5.364, "dielectric_dependent_pbe0": 6.722, "dielectric_dependent_pbe0_with_vibrations": 6.527}, "cations": {"Si": {"anions_around": 4.0, "median_bond_angstrom": 1.662}, "Y": {"anions_around": 6.385, "median_bond_angstrom": 2.376}}, "largest_force_left_ev_angstrom": 0.031, "structure_from_learned_potential": {"lattice_angstrom": [[11.572, 0.0, 0.0], [0.0, 11.572, 0.0], [0.0, 0.0, 11.572]], "sites_fractional": [["O", 0.5766, 0.2343, 0.275], ["O", 0.7574, 0.4958, 0.8123], ["O", 0.2766, 0.3366, 0.0361], ["N", 0.4491, 0.4174, 0.3778], ["Si", 0.9583, 0.1874, 0.2718], ["O", 0.4206, 0.1969, 0.4522], ["O", 0.445, 0.0706, 0.9471], ["Si", 0.9067, 0.9353, 0.2168], ["Y", 0.4525, 0.5071, 0.7931], ["Si", 0.6424, 0.6422, 0.5153], ["N", 0.204, 0.8679, 0.6147], ["Si", 0.6992, 0.8231, 0.8149], ["Si", 0.1171, 0.8015, 0.2684], ["O", 0.7073, 0.7417, 0.4279], ["Si", 0.7919, 0.3633, 0.7796], ["O", 0.1112, 0.8656, 0.393], ["Si", 0.4476, 0.4949, 0.5013], ["Y", 0.8259, 0.6595, 0.2634], ["Si", 0.2012, 0.4251, 0.5598], ["Si", 0.0332, 0.574, 0.7397], ["O", 0.708, 0.8905, 0.6852], ["N", 0.1039, 0.4441, 0.6795], ["O", 0.698, 0.5033, 0.2149], ["O", 0.1077, 0.6722, 0.4974], ["Si", 0.1073, 0.8112, 0.5183], ["Si", 0.7816, 0.6197, 0.7373], ["O", 0.5409, 0.4362, 0.6013], ["N", 0.9276, 0.6213, 0.0899], ["O", 0.7036, 0.1125, 0.045], ["N", 0.2066, 0.8816, 0.1966], ["O", 0.9415, 0.5663, 0.3663], ["Si", 0.325, 0.9445, 0.6466], ["O", 0.8093, 0.8993, 0.3168], ["Y", 0.2063, 0.3923, 0.2514], ["Y", 0.5222, 0.1169, 0.1296], ["O", 0.8583, 0.4147, 0.0095], ["Y", 0.248, 0.7235, 0.8854], ["Si", 0.0776, 0.5809, 0.3934], ["N", 0.3433, 0.9099, 0.7921], ["O", 0.093, 0.1822, 0.7487], ["O", 0.5498, 0.5421, 0.9438], ["N", 0.6165, 0.0864, 0.6973], ["O", 0.9954, 0.8421, 0.5998], ["N", 0.0581, 0.9347, 0.8245], ["Si", 0.6907, 0.8819, 0.3902], ["Y", 0.9519, 0.8052, 0.9523], ["O", 0.5622, 0.8116, 0.8404], ["O", 0.867, 0.2493, 0.1804], ["N", 0.6668, 0.9862, 0.4857], ["N", 0.508, 0.6225, 0.4587], ["O", 0.221, 0.0752, 0.9099], ["Y", 0.8575, 0.2231, 0.9932], ["Si", 0.7416, 0.027, 0.7516], ["O", 0.3918, 0.6904, 0.7585], ["O", 0.1211, 0.7234, 0.03], ["Y", 0.7397, 0.3353, 0.2931], ["N", 0.3569, 0.2541, 0.2255], ["O", 0.6498, 0.7076, 0.1563], ["N", 0.9891, 0.0485, 0.2455], ["O", 0.85, 0.0899, 0.6978], ["Si", 0.2016, 0.4325, 0.9677], ["Si", 0.3984, 0.3408, 0.1073], ["O", 0.4372, 0.7804, 0.1651], ["Si", 0.7315, 0.9761, 0.0246], ["O", 0.9995, 0.1226, 0.9502], ["O", 0.2735, 0.5324, 0.9028], ["N", 0.847, 0.9167, 0.0846], ["O", 0.907, 0.5912, 0.6762], ["N", 0.7894, 0.7162, 0.854], ["N", 0.6685, 0.655, 0.6564], ["O", 0.5865, 0.8822, 0.295], ["O", 0.3256, 0.0819, 0.6222], ["O", 0.1216, 0.349, 0.8912], ["Si", 0.0882, 0.0785, 0.8536], ["Si", 0.0671, 0.3209, 0.7661], ["Si", 0.668, 0.4039, 0.5489], ["Si", 0.336, 0.882, 0.1431], ["N", 0.7453, 0.9522, 0.88], ["O", 0.757, 0.3492, 0.6446], ["Si", 0.5734, 0.8226, 0.1696], ["Y", 0.5157, 0.5682, 0.2609], ["O", 0.0852, 0.2501, 0.2551], ["Si", 0.4539, 0.8139, 0.7519], ["O", 0.3277, 0.4947, 0.5806], ["Si", 0.4537, 0.2761, 0.3396], ["O", 0.426, 0.3311, 0.7933], ["O", 0.9803, 0.8108, 0.2257], ["O", 0.3961, 0.4735, 0.1535], ["Si", 0.0832, 0.846, 0.7143], ["Y", 0.534, 0.2093, 0.8469], ["O", 0.384, 0.0065, 0.1835], ["Si", 0.593, 0.9677, 0.6094], ["O", 0.2164, 0.1037, 0.4243], ["N", 0.469, 0.8864, 0.6201], ["Y", 0.7763, 0.15, 0.5341], ["O", 0.2363, 0.2878, 0.5628], ["O", 0.9958, 0.5383, 0.874], ["O", 0.8836, 0.2156, 0.3904], ["O", 0.6694, 0.2945, 0.4647], ["Si", 0.3346, 0.9943, 0.9118], ["O", 0.7202, 0.2759, 0.8597], ["O", 0.5063, 0.2856, 0.039], ["O", 0.3255, 0.8804, 0.0005], ["Si", 0.2959, 0.1695, 0.5145], ["Si", 0.0767, 0.6275, 0.1225], ["Si", 0.9648, 0.5021, 0.0062], ["N", 0.1521, 0.4603, 0.4248], ["N", 0.1035, 0.4855, 0.0733], ["O", 0.9258, 0.326, 0.7898], ["Y", 0.7076, 0.5627, 0.0071], ["O", 0.6054, 0.9224, 0.0757], ["N", 0.1293, 0.65, 0.2616], ["N", 0.0936, 0.7067, 0.7674], ["O", 0.7145, 0.5155, 0.4761], ["Y", 0.1982, 0.0808, 0.2485]]}, "structure_after_r2scan": {"lattice_angstrom": [[11.409, 0.044, 0.23], [0.044, 11.496, -0.04], [0.23, -0.04, 11.787]], "sites_fractional": [["O", 0.5787, 0.2331, 0.2729], ["O", 0.7521, 0.4932, 0.8098], ["O", 0.2794, 0.3397, 0.0383], ["N", 0.4549, 0.4167, 0.3802], ["Si", 0.9549, 0.1892, 0.2665], ["O", 0.4166, 0.1924, 0.4433], ["O", 0.4475, 0.0682, 0.9444], ["Si", 0.9057, 0.9338, 0.2083], ["Y", 0.4592, 0.5082, 0.7932], ["Si", 0.6448, 0.6384, 0.5172], ["N", 0.2077, 0.8651, 0.611], ["Si", 0.6997, 0.8264, 0.8156], ["Si", 0.1144, 0.8005, 0.2723], ["O", 0.708, 0.7395, 0.4281], ["Si", 0.7915, 0.3601, 0.7777], ["O", 0.0979, 0.8641, 0.3957], ["Si", 0.4479, 0.4925, 0.5035], ["Y", 0.8219, 0.6615, 0.2637], ["Si", 0.1975, 0.4234, 0.5576], ["Si", 0.0351, 0.5736, 0.7436], ["O", 0.7133, 0.8908, 0.6868], ["N", 0.1058, 0.4429, 0.6831], ["O", 0.6948, 0.5079, 0.2232], ["O", 0.1088, 0.6722, 0.4965], ["Si", 0.1069, 0.812, 0.5193], ["Si", 0.78, 0.6177, 0.7374], ["O", 0.5374, 0.433, 0.603], ["N", 0.9256, 0.6256, 0.091], ["O", 0.7091, 0.1139, 0.0462], ["N", 0.2083, 0.8811, 0.204], ["O", 0.9371, 0.5711, 0.369], ["Si", 0.3281, 0.9425, 0.6449], ["O", 0.7994, 0.8941, 0.3019], ["Y", 0.1999, 0.3969, 0.2499], ["Y", 0.5242, 0.1212, 0.126], ["O", 0.8517, 0.4222, 0.0096], ["Y", 0.25, 0.7229, 0.8862], ["Si", 0.0739, 0.5814, 0.3959], ["N", 0.3416, 0.9109, 0.7899], ["O", 0.1012, 0.1813, 0.7524], ["O", 0.5459, 0.5473, 0.9434], ["N", 0.6207, 0.0871, 0.695], ["O", 0.9965, 0.8415, 0.6084], ["N", 0.063, 0.9339, 0.8257], ["Si", 0.686, 0.8788, 0.3881], ["Y", 0.9554, 0.7965, 0.9459], ["O", 0.5596, 0.8161, 0.8395], ["O", 0.8661, 0.2567, 0.1806], ["N", 0.6713, 0.9832, 0.4851], ["N", 0.5096, 0.6209, 0.4651], ["O", 0.2208, 0.0768, 0.9134], ["Y", 0.8557, 0.2307, 0.9955], ["Si", 0.7459, 0.0292, 0.7504], ["O", 0.3951, 0.6888, 0.7561], ["O", 0.1251, 0.7237, 0.0325], ["Y", 0.7362, 0.3401, 0.301], ["N", 0.3571, 0.259, 0.2253], ["O", 0.6523, 0.7091, 0.1536], ["N", 0.9848, 0.0487, 0.2401], ["O", 0.8563, 0.0903, 0.6931], ["Si", 0.203, 0.4315, 0.9683], ["Si", 0.3998, 0.346, 0.1087], ["O", 0.4375, 0.7829, 0.1603], ["Si", 0.7379, 0.9772, 0.0222], ["O", 0.9954, 0.1248, 0.9479], ["O", 0.275, 0.5324, 0.9031], ["N", 0.8541, 0.9142, 0.0765], ["O", 0.9108, 0.5897, 0.6799], ["N", 0.7858, 0.7148, 0.8526], ["N", 0.6699, 0.6515, 0.6555], ["O", 0.5774, 0.8738, 0.3007], ["O", 0.3262, 0.0792, 0.6159], ["O", 0.1226, 0.3497, 0.8928], ["Si", 0.0903, 0.0783, 0.8549], ["Si", 0.0718, 0.3203, 0.7694], ["Si", 0.6682, 0.3978, 0.5524], ["Si", 0.3355, 0.8836, 0.1388], ["N", 0.7451, 0.9558, 0.8781], ["O", 0.7579, 0.3452, 0.6453], ["Si", 0.574, 0.8244, 0.1716], ["Y", 0.5126, 0.5724, 0.2688], ["O", 0.0849, 0.2502, 0.2527], ["Si", 0.4563, 0.8132, 0.7494], ["O", 0.3225, 0.4936, 0.577], ["Si", 0.4523, 0.2764, 0.3367], ["O", 0.4244, 0.333, 0.7972], ["O", 0.9807, 0.8099, 0.2243], ["O", 0.3964, 0.4782, 0.1585], ["Si", 0.0878, 0.845, 0.7151], ["Y", 0.5324, 0.209, 0.845], ["O", 0.3822, 0.0101, 0.1752], ["Si", 0.5998, 0.9663, 0.6108], ["O", 0.2099, 0.098, 0.4264], ["N", 0.4749, 0.8843, 0.6205], ["Y", 0.7822, 0.1465, 0.5321], ["O", 0.2319, 0.2848, 0.5595], ["O", 0.9935, 0.5432, 0.8773], ["O", 0.8818, 0.2183, 0.3865], ["O", 0.6678, 0.2867, 0.4706], ["Si", 0.3353, 0.9936, 0.9107], ["O", 0.7194, 0.2728, 0.8591], ["O", 0.5096, 0.2891, 0.0378], ["O", 0.3238, 0.8805, 0.9991], ["Si", 0.2918, 0.1647, 0.5107], ["Si", 0.0753, 0.6293, 0.1243], ["Si", 0.9629, 0.5059, 0.0082], ["N", 0.1472, 0.4581, 0.4265], ["N", 0.1005, 0.4857, 0.0724], ["O", 0.9274, 0.3267, 0.7918], ["Y", 0.7024, 0.5683, 0.0065], ["O", 0.6108, 0.9258, 0.0817], ["N", 0.1287, 0.647, 0.2612], ["N", 0.0956, 0.7068, 0.7713], ["O", 0.7168, 0.5082, 0.4782], ["Y", 0.1981, 0.0811, 0.2521]]}, "run_times": ["r²SCAN and HSE06 on the channel's crystal in our DFT code (4 atoms): 11 s on 16 vCPUs (Intel Xeon).", "melt, quench and vibrations of the glass with PET-MAD, 6 runs (115 atoms): 2,592 to 3,062 s each on 4 vCPUs (AMD EPYC).", "r²SCAN relaxation of the glass in our DFT code, 6 runs (115 atoms): 196 to 542 s each on 16 vCPUs (Intel Xeon).", "levels of the glass in our DFT code, once with HSE06 and twice with dielectric-dependent PBE0, 6 runs (115 atoms): 278 to 469 s each on 16 vCPUs (Intel Xeon).", "melt and quench of the insulator on the channel with PET-MAD, 10 runs (298 atoms): 813 to 1,959 s each on 16 vCPUs (AMD EPYC, Intel Xeon).", "r²SCAN relaxation of the stack in our DFT code, 10 runs (388 atoms): 328 to 979 s each on 16 vCPUs (Intel Xeon)."]}